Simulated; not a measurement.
{"series": "Responses to fields and strains: Al0.67Sc0.33N with 2 X on cation sites and 2 O on anion sites, in a cell of 48 formula units, stress-free", "what_changes": "the element X", "about": "These values are gathered from the members' own records, and the series may have further members that aren't given here. A pair of members is compared in the methods that have both. The methods disagree on it if two put it in opposite orders, each by more than any stated margin, and it's otherwise too close to tell if one is within that margin. Signs are counted likewise. A percentage is null where the mean size is within the margin. Agreement between methods doesn't show that they're right.", "quantities": [{"quantity": "the wurtzite phase's static permittivity along c", "methods_and_checks": ["DFT, for one domain at 0 K, from structures that the learned potential PET-MAD proposed. Each functional has its own relaxations. Against measurements, the static permittivity of stress-free cells in r²SCAN+rVV10 had errors of −35 to +15% (9 values) in AlN and its alloys."], "members": [{"member": "Mg", "r²SCAN+rVV10": 13.75, "r²SCAN": 13.66, "PBEsol": 14.95, "LDA": 14.89, "HSE06": 13.64}, {"member": "Ca", "r²SCAN+rVV10": 14.35, "r²SCAN": 14.29, "PBEsol": 15.61, "LDA": 15.47, "HSE06": 14.25}, {"member": "Zn", "r²SCAN+rVV10": 14.38, "r²SCAN": 14.29, "PBEsol": 15.61, "LDA": 15.44, "HSE06": 14.29}, {"member": "Be", "r²SCAN+rVV10": 13.24, "r²SCAN": 13.18, "PBEsol": 14.3, "LDA": 14.25, "HSE06": 13.03}], "agreement": {"margin": 0.05, "all methods": {"on_each_member's_sign": {"agree": 4, "disagree": 0}, "on_each_pair's_order": {"agree": 5, "disagree": 0, "too_close_to_tell": 1}}, "r²SCAN against r²SCAN+rVV10": {"on_each_member's_sign": {"agree": 4, "disagree": 0}, "on_each_pair's_order": {"agree": 5, "disagree": 0, "too_close_to_tell": 1}, "mean_difference": -0.075, "mean_absolute_difference_as_percent_of_the_mean_size": 0.5, "mean_absolute_difference_in_changes_between_members_as_percent_of_their_mean_size": 3.0}, "PBEsol against r²SCAN+rVV10": {"on_each_member's_sign": {"agree": 4, "disagree": 0}, "on_each_pair's_order": {"agree": 5, "disagree": 0, "too_close_to_tell": 1}, "mean_difference": 1.19, "mean_absolute_difference_as_percent_of_the_mean_size": 8.5, "mean_absolute_difference_in_changes_between_members_as_percent_of_their_mean_size": 15.7}, "LDA against r²SCAN+rVV10": {"on_each_member's_sign": {"agree": 4, "disagree": 0}, "on_each_pair's_order": {"agree": 5, "disagree": 0, "too_close_to_tell": 1}, "mean_difference": 1.08, "mean_absolute_difference_as_percent_of_the_mean_size": 7.8, "mean_absolute_difference_in_changes_between_members_as_percent_of_their_mean_size": 11.2}, "HSE06 against r²SCAN+rVV10": {"on_each_member's_sign": {"agree": 4, "disagree": 0}, "on_each_pair's_order": {"agree": 5, "disagree": 0, "too_close_to_tell": 1}, "mean_difference": -0.128, "mean_absolute_difference_as_percent_of_the_mean_size": 0.9, "mean_absolute_difference_in_changes_between_members_as_percent_of_their_mean_size": 9.2}}}, {"quantity": "the wurtzite phase's e33, in C/m²", "methods_and_checks": ["DFT, for one domain at 0 K, from structures that the learned potential PET-MAD proposed. Each functional has its own relaxations. Against measurements, the constants e of stress-free cells in r²SCAN+rVV10 had errors of −13 to +24% (14 values) in AlN and its alloys."], "members": [{"member": "Mg", "r²SCAN+rVV10": 2.86, "r²SCAN": 2.73, "PBEsol": 3.07, "LDA": 3.26, "HSE06": 2.87}, {"member": "Ca", "r²SCAN+rVV10": 2.89, "r²SCAN": 2.78, "PBEsol": 3.09, "LDA": 3.26, "HSE06": 2.9}, {"member": "Zn", "r²SCAN+rVV10": 2.89, "r²SCAN": 2.77, "PBEsol": 3.08, "LDA": 3.25, "HSE06": 2.91}, {"member": "Be", "r²SCAN+rVV10": 2.62, "r²SCAN": 2.5, "PBEsol": 2.81, "LDA": 3.03, "HSE06": 2.6}], "agreement": {"margin": 0.015, "all methods": {"on_each_member's_sign": {"agree": 4, "disagree": 0}, "on_each_pair's_order": {"agree": 3, "disagree": 0, "too_close_to_tell": 3}}, "r²SCAN against r²SCAN+rVV10": {"on_each_member's_sign": {"agree": 4, "disagree": 0}, "on_each_pair's_order": {"agree": 5, "disagree": 0, "too_close_to_tell": 1}, "mean_difference": -0.12, "mean_absolute_difference_as_percent_of_the_mean_size": 4.3, "mean_absolute_difference_in_changes_between_members_as_percent_of_their_mean_size": 7.1}, "PBEsol against r²SCAN+rVV10": {"on_each_member's_sign": {"agree": 4, "disagree": 0}, "on_each_pair's_order": {"agree": 4, "disagree": 0, "too_close_to_tell": 2}, "mean_difference": 0.197, "mean_absolute_difference_as_percent_of_the_mean_size": 7.0, "mean_absolute_difference_in_changes_between_members_as_percent_of_their_mean_size": 8.3}, "LDA against r²SCAN+rVV10": {"on_each_member's_sign": {"agree": 4, "disagree": 0}, "on_each_pair's_order": {"agree": 3, "disagree": 0, "too_close_to_tell": 3}, "mean_difference": 0.385, "mean_absolute_difference_as_percent_of_the_mean_size": 13.7, "mean_absolute_difference_in_changes_between_members_as_percent_of_their_mean_size": 21.4}, "HSE06 against r²SCAN+rVV10": {"on_each_member's_sign": {"agree": 4, "disagree": 0}, "on_each_pair's_order": {"agree": 5, "disagree": 0, "too_close_to_tell": 1}, "mean_difference": 0.005, "mean_absolute_difference_as_percent_of_the_mean_size": 0.5, "mean_absolute_difference_in_changes_between_members_as_percent_of_their_mean_size": 14.3}}}, {"quantity": "the wurtzite phase's d33 with its plane clamped, in pm/V", "methods_and_checks": ["DFT, for one domain at 0 K, from structures that the learned potential PET-MAD proposed. Each functional has its own relaxations. Against measurements, the constants d of stress-free cells in r²SCAN+rVV10 had errors of −22 to +28% (9 values) in AlN and its alloys."], "members": [{"member": "Mg", "r²SCAN+rVV10": 15.38, "r²SCAN": 14.41, "PBEsol": 19.0, "LDA": 19.99, "HSE06": 15.63}, {"member": "Ca", "r²SCAN+rVV10": 15.84, "r²SCAN": 14.99, "PBEsol": 19.27, "LDA": 19.85, "HSE06": 16.11}, {"member": "Zn", "r²SCAN+rVV10": 15.12, "r²SCAN": 14.26, "PBEsol": 18.33, "LDA": 18.93, "HSE06": 15.51}, {"member": "Be", "r²SCAN+rVV10": 12.88, "r²SCAN": 12.03, "PBEsol": 15.83, "LDA": 17.16, "HSE06": 12.78}], "agreement": {"margin": 0.05, "all methods": {"on_each_member's_sign": {"agree": 4, "disagree": 0}, "on_each_pair's_order": {"agree": 5, "disagree": 1}}, "r²SCAN against r²SCAN+rVV10": {"on_each_member's_sign": {"agree": 4, "disagree": 0}, "on_each_pair's_order": {"agree": 6, "disagree": 0}, "mean_difference": -0.883, "mean_absolute_difference_as_percent_of_the_mean_size": 6.0, "mean_absolute_difference_in_changes_between_members_as_percent_of_their_mean_size": 4.0}, "PBEsol against r²SCAN+rVV10": {"on_each_member's_sign": {"agree": 4, "disagree": 0}, "on_each_pair's_order": {"agree": 6, "disagree": 0}, "mean_difference": 3.3, "mean_absolute_difference_as_percent_of_the_mean_size": 22.3, "mean_absolute_difference_in_changes_between_members_as_percent_of_their_mean_size": 24.4}, "LDA against r²SCAN+rVV10": {"on_each_member's_sign": {"agree": 4, "disagree": 0}, "on_each_pair's_order": {"agree": 5, "disagree": 1}, "mean_difference": 4.18, "mean_absolute_difference_as_percent_of_the_mean_size": 28.2, "mean_absolute_difference_in_changes_between_members_as_percent_of_their_mean_size": 29.2}, "HSE06 against r²SCAN+rVV10": {"on_each_member's_sign": {"agree": 4, "disagree": 0}, "on_each_pair's_order": {"agree": 6, "disagree": 0}, "mean_difference": 0.202, "mean_absolute_difference_as_percent_of_the_mean_size": 1.7, "mean_absolute_difference_in_changes_between_members_as_percent_of_their_mean_size": 16.3}}}, {"quantity": "the wurtzite phase's thickness coupling kt², in %", "methods_and_checks": ["DFT, for one domain at 0 K, from structures that the learned potential PET-MAD proposed. Each functional has its own relaxations. Against measurements, the coupling of stress-free cells in r²SCAN+rVV10 had errors of −4 to +94% (7 values) in AlN and its alloys."], "members": [{"member": "Mg", "r²SCAN+rVV10": 26.5, "r²SCAN": 24.6, "PBEsol": 30.6, "LDA": 33.1, "HSE06": 27.1}, {"member": "Ca", "r²SCAN+rVV10": 26.5, "r²SCAN": 24.8, "PBEsol": 30.1, "LDA": 32.1, "HSE06": 27.1}, {"member": "Zn", "r²SCAN+rVV10": 25.5, "r²SCAN": 23.8, "PBEsol": 29.0, "LDA": 31.1, "HSE06": 26.3}, {"member": "Be", "r²SCAN+rVV10": 22.3, "r²SCAN": 20.5, "PBEsol": 26.0, "LDA": 29.2, "HSE06": 22.3}], "agreement": {"margin": 0.15, "all methods": {"on_each_member's_sign": {"agree": 4, "disagree": 0}, "on_each_pair's_order": {"agree": 5, "disagree": 1}}, "r²SCAN against r²SCAN+rVV10": {"on_each_member's_sign": {"agree": 4, "disagree": 0}, "on_each_pair's_order": {"agree": 5, "disagree": 0, "too_close_to_tell": 1}, "mean_difference": -1.77, "mean_absolute_difference_as_percent_of_the_mean_size": 7.0, "mean_absolute_difference_in_changes_between_members_as_percent_of_their_mean_size": 5.1}, "PBEsol against r²SCAN+rVV10": {"on_each_member's_sign": {"agree": 4, "disagree": 0}, "on_each_pair's_order": {"agree": 5, "disagree": 0, "too_close_to_tell": 1}, "mean_difference": 3.73, "mean_absolute_difference_as_percent_of_the_mean_size": 14.8, "mean_absolute_difference_in_changes_between_members_as_percent_of_their_mean_size": 14.0}, "LDA against r²SCAN+rVV10": {"on_each_member's_sign": {"agree": 4, "disagree": 0}, "on_each_pair's_order": {"agree": 5, "disagree": 0, "too_close_to_tell": 1}, "mean_difference": 6.18, "mean_absolute_difference_as_percent_of_the_mean_size": 24.5, "mean_absolute_difference_in_changes_between_members_as_percent_of_their_mean_size": 36.0}, "HSE06 against r²SCAN+rVV10": {"on_each_member's_sign": {"agree": 4, "disagree": 0}, "on_each_pair's_order": {"agree": 5, "disagree": 0, "too_close_to_tell": 1}, "mean_difference": 0.5, "mean_absolute_difference_as_percent_of_the_mean_size": 2.0, "mean_absolute_difference_in_changes_between_members_as_percent_of_their_mean_size": 17.6}}}, {"quantity": "the wurtzite phase's C33, in GPa", "methods_and_checks": ["DFT, for one domain at 0 K, from structures that the learned potential PET-MAD proposed. Each functional has its own relaxations. Against measurements, the stiffness of stress-free cells in r²SCAN+rVV10 had errors of −16 to +14% (19 values) in AlN and its alloys."], "members": [{"member": "Mg", "r²SCAN+rVV10": 186.0, "r²SCAN": 190.0, "PBEsol": 161.0, "LDA": 163.0, "HSE06": 184.0}, {"member": "Ca", "r²SCAN+rVV10": 183.0, "r²SCAN": 186.0, "PBEsol": 160.0, "LDA": 164.0, "HSE06": 180.0}, {"member": "Zn", "r²SCAN+rVV10": 191.0, "r²SCAN": 194.0, "PBEsol": 168.0, "LDA": 172.0, "HSE06": 188.0}, {"member": "Be", "r²SCAN+rVV10": 203.0, "r²SCAN": 208.0, "PBEsol": 178.0, "LDA": 177.0, "HSE06": 203.0}], "agreement": {"margin": 1.5, "all methods": {"on_each_member's_sign": {"agree": 4, "disagree": 0}, "on_each_pair's_order": {"agree": 5, "disagree": 0, "too_close_to_tell": 1}}, "r²SCAN against r²SCAN+rVV10": {"on_each_member's_sign": {"agree": 4, "disagree": 0}, "on_each_pair's_order": {"agree": 6, "disagree": 0}, "mean_difference": 3.75, "mean_absolute_difference_as_percent_of_the_mean_size": 2.0, "mean_absolute_difference_in_changes_between_members_as_percent_of_their_mean_size": 10.8}, "PBEsol against r²SCAN+rVV10": {"on_each_member's_sign": {"agree": 4, "disagree": 0}, "on_each_pair's_order": {"agree": 5, "disagree": 0, "too_close_to_tell": 1}, "mean_difference": -24.0, "mean_absolute_difference_as_percent_of_the_mean_size": 12.6, "mean_absolute_difference_in_changes_between_members_as_percent_of_their_mean_size": 12.3}, "LDA against r²SCAN+rVV10": {"on_each_member's_sign": {"agree": 4, "disagree": 0}, "on_each_pair's_order": {"agree": 5, "disagree": 0, "too_close_to_tell": 1}, "mean_difference": -21.8, "mean_absolute_difference_as_percent_of_the_mean_size": 11.4, "mean_absolute_difference_in_changes_between_members_as_percent_of_their_mean_size": 38.5}, "HSE06 against r²SCAN+rVV10": {"on_each_member's_sign": {"agree": 4, "disagree": 0}, "on_each_pair's_order": {"agree": 6, "disagree": 0}, "mean_difference": -2.0, "mean_absolute_difference_as_percent_of_the_mean_size": 1.0, "mean_absolute_difference_in_changes_between_members_as_percent_of_their_mean_size": 15.4}}}]}